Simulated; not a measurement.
{"material": "In₀.₀₆₂₅Al₀.₆₈₇₅Ga₀.₂₅Sb/MgSe₀.₃₇₅Te₀.₆₂₅ on GaSb(110)", "family": "junctions between semiconductors of different families", "design": {"substrate": "GaSb", "face": "110", "first": "In0.0625Al0.6875Ga0.25Sb", "second": "MgSe0.375Te0.625"}, "junction": "In₀.₀₆₂₅Al₀.₆₈₇₅Ga₀.₂₅Sb/MgSe₀.₃₇₅Te₀.₆₂₅ on GaSb(110)", "substrate": "GaSb", "face": "110", "method": "VASP. Each layer is strained to the substrate's lattice and relaxed in r²SCAN+rVV10. Its band edges are HSE06's, plus the shift that spin–orbit coupling gives the valence edge in r²SCAN. A superlattice of the two, relaxed in r²SCAN, lines them up. An alloy's conduction edge is the centre of its lowest unfolded valley. Its valence edge comes from the centre of its cell's three top levels, split again by the standard three-band formula, with its parents' calculated splitting under this strain and the cell's own strength of spin–orbit coupling.", "check_against_measurements": {"summary": "Against 14 measured junctions between families, the barrier for holes missed by 0.38 eV on average and by up to 0.75. Ten have germanium or its tin alloy as one side, six of them from one laboratory, and all ten steps came out too large in size. Only two join a III–V to a II–VI, and both came out about 0.2 eV too small. The other two, with silicon and copper chloride, came out 0.6 eV too small, and silicon-rich layers were left out of these rules after that was seen. Ten were measured on (001), where the offset depends on the interface's make-up, and all were calculated on (110). Barriers for electrons missed by 0.34 on average, their changes were no better than predicting none, and the gaps weren't scored.", "properties": {"barrier for holes": {"bar": "missed, with values 0.38 eV off on average against a bar of 0.34, though its error in a change is 0.17 where predicting no change has 0.49", "least_change_taken_as_resolved": "0.65 eV"}}, "failed": {"barrier for electrons": "an error in a change of 0.34 eV, against a bar of 0.17 and 0.33 for predicting no change"}}, "limits": "The atoms are at rest and the interfaces abrupt. Each layer is taken as coherent and uniform, whether or not it could be grown so. This method's gaps are mostly too small, by up to about 0.3 eV in cubic III–V compounds, 0.5 in cubic II–VI ones and 0.9 in ZnO, so it can close a narrow gap that is really open. Real interfaces between families mix and dope each other, which is left out. Against the centre of the top levels in cells of 256 atoms, in r²SCAN without spin–orbit coupling, an alloy's valence edge was mostly within 0.04 eV, but up to 0.12 too low in alloys of very unlike anions, whose highest, partly localised level lay up to 0.18 above it. The small cell also mixes the valleys, so the conduction edge can lie 0.3 eV above the cell's lowest level, and is then uncertain by about 0.1.", "definition": "A barrier is the step in energy that a carrier meets in passing from the first layer into the second, as the mean of the superlattice's two interfaces. For electrons it is the second layer's conduction edge less the first's, and for holes the first layer's valence edge less the second's.", "barriers_eV": {"HSE06": {"electrons": -0.016, "holes": 1.535}, "HSE06 with spin–orbit coupling": {"electrons": -0.016, "holes": 1.555}}, "alignment_as_calculated": "of type II, with electrons in the second layer and holes in the first, whose edges lie 1.25 eV apart, though its smaller barrier is near enough to zero for the method's error to change the type", "first_layer": {"material": "In0.0625Al0.6875Ga0.25Sb", "cell": "one special quasirandom structure of 32 atoms", "unstrained_a_by_Vegards_law_A": 6.173, "mean_strain_in_plane_percent": -1.04, "strain_along_growth_axis_percent": 0.69, "mean_tensile_stress_in_plane_GPa": -1.3, "mean_bond_lengths_A": {"Al–Sb": 2.657, "Ga–Sb": 2.646, "In–Sb": 2.771}, "band_gap_eV": {"HSE06": 1.461, "HSE06 with spin–orbit coupling": 1.265}, "HSE06_valleys_above_conduction_edge_eV": {"Δ": [0.09, 0.09, 0.0], "L": [0.18, 0.16, 0.01, 0.01], "X": [0.16, 0.18, 0.03], "Γ": [0.26]}, "splitting_of_top_two_valence_bands_from_its_parents_under_this_strain_eV": 0.085, "small_cells_own_highest_level_above_the_valence_edge_eV": -0.001, "structure_before_relaxing": {"cell_A": [[8.639, 0.0, 0.0], [0.0, 12.218, 0.0], [0.0, 0.0, 8.785]], "symbols": ["Al", "Sb", "Al", "Sb", "Al", "Sb", "Ga", "Sb", "Al", "Sb", "Al", "Sb", "Ga", "Sb", "In", "Sb", "Al", "Sb", "Al", "Sb", "Ga", "Sb", "Al", "Sb", "Al", "Sb", "Al", "Sb", "Ga", "Sb", "Al", "Sb"], "positions_A": [[0.0, 0.0, 1.098], [0.0, 1.527, 3.294], [2.16, 3.054, 3.294], [2.16, 4.582, 1.098], [0.0, 0.0, 5.49], [0.0, 1.527, 7.687], [2.16, 3.054, 7.687], [2.16, 4.582, 5.49], [0.0, 6.109, 1.098], [0.0, 7.636, 3.294], [2.16, 9.164, 3.294], [2.16, 10.691, 1.098], [0.0, 6.109, 5.49], [0.0, 7.636, 7.687], [2.16, 9.164, 7.687], [2.16, 10.691, 5.49], [4.32, 0.0, 1.098], [4.32, 1.527, 3.294], [6.48, 3.054, 3.294], [6.48, 4.582, 1.098], [4.32, 0.0, 5.49], [4.32, 1.527, 7.687], [6.48, 3.054, 7.687], [6.48, 4.582, 5.49], [4.32, 6.109, 1.098], [4.32, 7.636, 3.294], [6.48, 9.164, 3.294], [6.48, 10.691, 1.098], [4.32, 6.109, 5.49], [4.32, 7.636, 7.687], [6.48, 9.164, 7.687], [6.48, 10.691, 5.49]]}, "structure_after_relaxing": {"cell_A": [[8.639, 0.0, 0.0], [0.0, 12.218, 0.0], [0.0, 0.0, 8.79]], "symbols": ["Al", "Sb", "Al", "Sb", "Al", "Sb", "Ga", "Sb", "Al", "Sb", "Al", "Sb", "Ga", "Sb", "In", "Sb", "Al", "Sb", "Al", "Sb", "Ga", "Sb", "Al", "Sb", "Al", "Sb", "Al", "Sb", "Ga", "Sb", "Al", "Sb"], "positions_A": [[-0.013, 0.029, 1.11], [-0.01, 1.542, 3.298], [2.161, 3.067, 3.299], [2.161, 4.565, 1.089], [-0.015, 0.036, 5.485], [0.009, 1.53, 7.692], [2.164, 3.066, 7.684], [2.16, 4.578, 5.501], [-0.01, 6.095, 1.11], [0.001, 7.62, 3.31], [2.164, 9.162, 3.309], [2.16, 10.747, 1.188], [-0.009, 6.091, 5.483], [-0.081, 7.554, 7.68], [2.162, 9.176, 7.686], [2.166, 10.764, 5.413], [4.333, 0.027, 1.108], [4.331, 1.538, 3.303], [6.479, 3.068, 3.3], [6.478, 4.552, 1.107], [4.33, 0.035, 5.481], [4.313, 1.522, 7.681], [6.479, 3.064, 7.687], [6.48, 4.565, 5.485], [4.329, 6.094, 1.11], [4.32, 7.615, 3.307], [6.477, 9.168, 3.305], [6.48, 10.675, 1.096], [4.329, 6.09, 5.483], [4.399, 7.549, 7.682], [6.475, 9.171, 7.681], [6.47, 10.696, 5.494]]}}, "second_layer": {"material": "MgSe0.375Te0.625", "cell": "one special quasirandom structure of 32 atoms", "unstrained_a_by_Vegards_law_A": 6.258, "mean_strain_in_plane_percent": -2.38, "strain_along_growth_axis_percent": 2.23, "mean_tensile_stress_in_plane_GPa": -1.5, "mean_bond_lengths_A": {"Mg–Se": 2.582, "Mg–Te": 2.758}, "band_gap_eV": {"HSE06": 2.98, "HSE06 with spin–orbit coupling": 2.804}, "HSE06_valleys_above_conduction_edge_eV": {"Γ": [0.0], "X": [0.41, 0.4, 0.28], "Δ": [0.56, 0.56, 0.45], "L": [1.24, 1.25, 0.99, 0.99]}, "splitting_of_top_two_valence_bands_from_its_parents_under_this_strain_eV": 0.159, "small_cells_own_highest_level_above_the_valence_edge_eV": 0.031, "structure_before_relaxing": {"cell_A": [[8.639, 0.0, 0.0], [0.0, 12.218, 0.0], [0.0, 0.0, 8.979]], "symbols": ["Mg", "Se", "Mg", "Se", "Mg", "Te", "Mg", "Se", "Mg", "Te", "Mg", "Te", "Mg", "Te", "Mg", "Se", "Mg", "Se", "Mg", "Te", "Mg", "Te", "Mg", "Se", "Mg", "Te", "Mg", "Te", "Mg", "Te", "Mg", "Te"], "positions_A": [[0.0, 0.0, 1.122], [0.0, 1.527, 3.367], [2.16, 3.054, 3.367], [2.16, 4.582, 1.122], [0.0, 0.0, 5.612], [0.0, 1.527, 7.857], [2.16, 3.054, 7.857], [2.16, 4.582, 5.612], [0.0, 6.109, 1.122], [0.0, 7.636, 3.367], [2.16, 9.164, 3.367], [2.16, 10.691, 1.122], [0.0, 6.109, 5.612], [0.0, 7.636, 7.857], [2.16, 9.164, 7.857], [2.16, 10.691, 5.612], [4.32, 0.0, 1.122], [4.32, 1.527, 3.367], [6.48, 3.054, 3.367], [6.48, 4.582, 1.122], [4.32, 0.0, 5.612], [4.32, 1.527, 7.857], [6.48, 3.054, 7.857], [6.48, 4.582, 5.612], [4.32, 6.109, 1.122], [4.32, 7.636, 3.367], [6.48, 9.164, 3.367], [6.48, 10.691, 1.122], [4.32, 6.109, 5.612], [4.32, 7.636, 7.857], [6.48, 9.164, 7.857], [6.48, 10.691, 5.612]]}, "structure_after_relaxing": {"cell_A": [[8.639, 0.0, 0.0], [0.0, 12.218, 0.0], [0.0, 0.0, 9.048]], "symbols": ["Mg", "Se", "Mg", "Se", "Mg", "Te", "Mg", "Se", "Mg", "Te", "Mg", "Te", "Mg", "Te", "Mg", "Se", "Mg", "Se", "Mg", "Te", "Mg", "Te", "Mg", "Se", "Mg", "Te", "Mg", "Te", "Mg", "Te", "Mg", "Te"], "positions_A": [[0.013, 0.207, 1.271], [0.021, 1.599, 3.447], [2.134, 3.087, 3.401], [2.16, 4.469, 1.178], [0.117, 0.082, 5.539], [0.067, 1.549, 7.887], [2.183, 3.294, 7.916], [2.168, 4.475, 5.609], [0.119, 6.019, 1.132], [0.025, 7.528, 3.427], [2.143, 9.263, 3.533], [2.159, 10.709, 1.166], [0.011, 5.881, 5.627], [0.063, 7.529, 7.862], [2.177, 9.317, 7.779], [2.16, 10.752, 5.62], [4.306, 0.206, 1.266], [4.258, 1.601, 3.438], [6.455, 2.964, 3.519], [6.48, 4.465, 1.173], [4.199, 0.087, 5.527], [4.288, 1.547, 7.881], [6.5, 3.144, 7.783], [6.479, 4.489, 5.602], [4.202, 6.018, 1.133], [4.256, 7.522, 3.432], [6.452, 9.131, 3.393], [6.48, 10.743, 1.163], [4.319, 5.898, 5.647], [4.296, 7.543, 7.876], [6.508, 9.187, 7.916], [6.477, 10.746, 5.623]]}}, "superlattice_before_relaxing": {"cell_A": [[8.639, 0.0, 0.0], [0.0, 12.218, 0.0], [0.0, 0.0, 35.676]], "symbols": ["Al", "Sb", "Al", "Sb", "Al", "Sb", "Ga", "Sb", "Al", "Sb", "Al", "Sb", "Ga", "Sb", "In", "Sb", "Al", "Sb", "Al", "Sb", "Ga", "Sb", "Al", "Sb", "Al", "Sb", "Al", "Sb", "Ga", "Sb", "Al", "Sb", "Al", "Sb", "Al", "Sb", "Al", "Sb", "Ga", "Sb", "Al", "Sb", "Al", "Sb", "Ga", "Sb", "In", "Sb", "Al", "Sb", "Al", "Sb", "Ga", "Sb", "Al", "Sb", "Al", "Sb", "Al", "Sb", "Ga", "Sb", "Al", "Sb", "Mg", "Se", "Mg", "Se", "Mg", "Te", "Mg", "Se", "Mg", "Te", "Mg", "Te", "Mg", "Te", "Mg", "Se", "Mg", "Se", "Mg", "Te", "Mg", "Te", "Mg", "Se", "Mg", "Te", "Mg", "Te", "Mg", "Te", "Mg", "Te", "Mg", "Se", "Mg", "Se", "Mg", "Te", "Mg", "Se", "Mg", "Te", "Mg", "Te", "Mg", "Te", "Mg", "Se", "Mg", "Se", "Mg", "Te", "Mg", "Te", "Mg", "Se", "Mg", "Te", "Mg", "Te", "Mg", "Te", "Mg", "Te"], "positions_A": [[8.626, 0.029, 1.11], [8.63, 1.542, 3.298], [2.161, 3.067, 3.299], [2.161, 4.565, 1.089], [8.625, 0.036, 5.485], [0.009, 1.53, 7.692], [2.164, 3.066, 7.684], [2.16, 4.578, 5.501], [8.63, 6.095, 1.11], [0.001, 7.62, 3.31], [2.164, 9.162, 3.309], [2.16, 10.747, 1.188], [8.63, 6.091, 5.483], [8.559, 7.554, 7.68], [2.162, 9.176, 7.686], [2.166, 10.764, 5.413], [4.333, 0.027, 1.108], [4.331, 1.538, 3.303], [6.479, 3.068, 3.3], [6.478, 4.552, 1.107], [4.33, 0.035, 5.481], [4.313, 1.522, 7.681], [6.479, 3.064, 7.687], [6.48, 4.565, 5.485], [4.329, 6.094, 1.11], [4.32, 7.615, 3.307], [6.477, 9.168, 3.305], [6.48, 10.675, 1.096], [4.329, 6.09, 5.483], [4.399, 7.549, 7.682], [6.475, 9.171, 7.681], [6.47, 10.696, 5.494], [8.626, 0.029, 9.9], [8.63, 1.542, 12.088], [2.161, 3.067, 12.089], [2.161, 4.565, 9.879], [8.625, 0.036, 14.276], [0.009, 1.53, 16.482], [2.164, 3.066, 16.475], [2.16, 4.578, 14.292], [8.63, 6.095, 9.9], [0.001, 7.62, 12.1], [2.164, 9.162, 12.099], [2.16, 10.747, 9.979], [8.63, 6.091, 14.273], [8.559, 7.554, 16.47], [2.162, 9.176, 16.477], [2.166, 10.764, 14.203], [4.333, 0.027, 9.898], [4.331, 1.538, 12.094], [6.479, 3.068, 12.09], [6.478, 4.552, 9.897], [4.33, 0.035, 14.272], [4.313, 1.522, 16.471], [6.479, 3.064, 16.477], [6.48, 4.565, 14.275], [4.329, 6.094, 9.901], [4.32, 7.615, 12.097], [6.477, 9.168, 12.096], [6.48, 10.675, 9.887], [4.329, 6.09, 14.273], [4.399, 7.549, 16.472], [6.475, 9.171, 16.471], [6.47, 10.696, 14.285], [0.013, 0.207, 18.852], [0.021, 1.599, 21.028], [2.134, 3.087, 20.982], [2.16, 4.469, 18.759], [0.117, 0.082, 23.119], [0.067, 1.549, 25.468], [2.183, 3.294, 25.496], [2.168, 4.475, 23.19], [0.119, 6.019, 18.713], [0.025, 7.528, 21.008], [2.143, 9.263, 21.114], [2.159, 10.709, 18.746], [0.011, 5.881, 23.208], [0.063, 7.529, 25.442], [2.177, 9.317, 25.359], [2.16, 10.752, 23.201], [4.306, 0.206, 18.847], [4.258, 1.601, 21.018], [6.455, 2.964, 21.099], [6.48, 4.465, 18.753], [4.199, 0.087, 23.107], [4.288, 1.547, 25.461], [6.5, 3.144, 25.364], [6.479, 4.489, 23.182], [4.202, 6.018, 18.714], [4.256, 7.522, 21.013], [6.452, 9.131, 20.974], [6.48, 10.743, 18.743], [4.319, 5.898, 23.228], [4.296, 7.543, 25.457], [6.508, 9.187, 25.497], [6.477, 10.746, 23.203], [0.013, 0.207, 27.9], [0.021, 1.599, 30.075], [2.134, 3.087, 30.03], [2.16, 4.469, 27.807], [0.117, 0.082, 32.167], [0.067, 1.549, 34.516], [2.183, 3.294, 34.544], [2.168, 4.475, 32.238], [0.119, 6.019, 27.761], [0.025, 7.528, 30.055], [2.143, 9.263, 30.162], [2.159, 10.709, 27.794], [0.011, 5.881, 32.256], [0.063, 7.529, 34.49], [2.177, 9.317, 34.407], [2.16, 10.752, 32.249], [4.306, 0.206, 27.895], [4.258, 1.601, 30.066], [6.455, 2.964, 30.147], [6.48, 4.465, 27.801], [4.199, 0.087, 32.155], [4.288, 1.547, 34.509], [6.5, 3.144, 34.412], [6.479, 4.489, 32.23], [4.202, 6.018, 27.762], [4.256, 7.522, 30.061], [6.452, 9.131, 30.022], [6.48, 10.743, 27.791], [4.319, 5.898, 32.276], [4.296, 7.543, 34.505], [6.508, 9.187, 34.545], [6.477, 10.746, 32.251]]}, "superlattice_after_relaxing": {"cell_A": [[8.639, 0.0, 0.0], [0.0, 12.218, 0.0], [0.0, 0.0, 35.676]], "symbols": ["Al", "Sb", "Al", "Sb", "Al", "Sb", "Ga", "Sb", "Al", "Sb", "Al", "Sb", "Ga", "Sb", "In", "Sb", "Al", "Sb", "Al", "Sb", "Ga", "Sb", "Al", "Sb", "Al", "Sb", "Al", "Sb", "Ga", "Sb", "Al", "Sb", "Al", "Sb", "Al", "Sb", "Al", "Sb", "Ga", "Sb", "Al", "Sb", "Al", "Sb", "Ga", "Sb", "In", "Sb", "Al", "Sb", "Al", "Sb", "Ga", "Sb", "Al", "Sb", "Al", "Sb", "Al", "Sb", "Ga", "Sb", "Al", "Sb", "Mg", "Se", "Mg", "Se", "Mg", "Te", "Mg", "Se", "Mg", "Te", "Mg", "Te", "Mg", "Te", "Mg", "Se", "Mg", "Se", "Mg", "Te", "Mg", "Te", "Mg", "Se", "Mg", "Te", "Mg", "Te", "Mg", "Te", "Mg", "Te", "Mg", "Se", "Mg", "Se", "Mg", "Te", "Mg", "Se", "Mg", "Te", "Mg", "Te", "Mg", "Te", "Mg", "Se", "Mg", "Se", "Mg", "Te", "Mg", "Te", "Mg", "Se", "Mg", "Te", "Mg", "Te", "Mg", "Te", "Mg", "Te"], "positions_A": [[8.651, 0.052, 1.164], [8.635, 1.687, 3.263], [2.163, 3.216, 3.314], [2.163, 4.684, 1.111], [8.625, 0.195, 5.468], [0.011, 1.681, 7.683], [2.166, 3.215, 7.708], [2.161, 4.719, 5.52], [8.65, 6.2, 1.198], [0.0, 7.795, 3.326], [2.166, 9.329, 3.264], [2.162, 10.751, 1.029], [8.629, 6.229, 5.475], [8.558, 7.697, 7.673], [2.162, 9.325, 7.665], [2.165, 10.92, 5.383], [4.312, 0.052, 1.171], [4.328, 1.682, 3.277], [6.48, 3.226, 3.253], [6.481, 4.707, 1.065], [4.333, 0.189, 5.471], [4.314, 1.674, 7.674], [6.481, 3.213, 7.685], [6.481, 4.693, 5.468], [4.313, 6.2, 1.192], [4.324, 7.79, 3.321], [6.479, 9.34, 3.337], [6.481, 10.769, 1.108], [4.333, 6.228, 5.474], [4.401, 7.693, 7.673], [6.476, 9.317, 7.7], [6.474, 10.854, 5.525], [8.627, 0.182, 9.891], [8.627, 1.684, 12.089], [2.16, 3.21, 12.124], [2.162, 4.709, 9.908], [8.623, 0.184, 14.28], [0.007, 1.625, 16.499], [2.164, 3.114, 16.394], [2.159, 4.763, 14.312], [8.629, 6.238, 9.892], [-0.0, 7.777, 12.076], [2.162, 9.316, 12.099], [2.16, 10.898, 9.97], [8.629, 6.281, 14.263], [8.55, 7.62, 16.521], [2.16, 9.218, 16.429], [2.163, 10.908, 14.225], [4.332, 0.18, 9.891], [4.331, 1.68, 12.094], [6.478, 3.218, 12.108], [6.477, 4.695, 9.903], [4.328, 0.179, 14.273], [4.317, 1.616, 16.485], [6.479, 3.12, 16.391], [6.479, 4.743, 14.281], [4.329, 6.239, 9.893], [4.32, 7.774, 12.076], [6.477, 9.323, 12.103], [6.48, 10.831, 9.899], [4.329, 6.28, 14.264], [4.404, 7.613, 16.526], [6.473, 9.223, 16.43], [6.47, 10.833, 14.307], [0.0, 0.156, 18.861], [0.039, 1.479, 21.075], [2.16, 2.959, 20.971], [2.16, 4.296, 18.697], [0.119, -0.071, 23.129], [0.037, 1.405, 25.469], [2.158, 3.131, 25.478], [2.159, 4.339, 23.189], [0.136, 5.878, 18.666], [0.045, 7.352, 21.003], [2.156, 9.088, 21.172], [2.157, 10.681, 18.914], [0.01, 5.754, 23.234], [0.041, 7.398, 25.469], [2.159, 9.171, 25.386], [2.158, 10.599, 23.238], [4.316, 0.152, 18.855], [4.28, 1.477, 21.071], [6.478, 2.813, 21.145], [6.475, 4.329, 18.778], [4.198, -0.072, 23.127], [4.28, 1.405, 25.467], [6.478, 3.015, 25.373], [6.478, 4.366, 23.2], [4.179, 5.879, 18.674], [4.269, 7.355, 21.008], [6.478, 8.954, 20.923], [6.479, 10.632, 18.709], [4.308, 5.755, 23.236], [4.279, 7.398, 25.471], [6.479, 9.053, 25.461], [6.479, 10.587, 23.146], [0.009, 0.069, 27.896], [0.045, 1.468, 30.065], [2.161, 2.953, 29.992], [2.16, 4.329, 27.781], [0.113, -0.06, 32.138], [0.014, 1.404, 34.518], [2.161, 3.133, 34.482], [2.161, 4.323, 32.196], [0.125, 5.881, 27.784], [0.043, 7.376, 30.095], [2.159, 9.116, 30.133], [2.16, 10.582, 27.795], [0.002, 5.727, 32.301], [0.03, 7.46, 34.501], [2.161, 9.245, 34.375], [2.161, 10.631, 32.193], [4.31, 0.069, 27.895], [4.278, 1.467, 30.066], [6.481, 2.818, 30.139], [6.48, 4.335, 27.808], [4.207, -0.059, 32.141], [4.308, 1.405, 34.523], [6.481, 3.103, 34.483], [6.48, 4.327, 32.228], [4.195, 5.88, 27.785], [4.275, 7.375, 30.095], [6.479, 8.983, 29.982], [6.479, 10.602, 27.762], [4.319, 5.727, 32.3], [4.293, 7.462, 34.498], [6.482, 9.149, 34.539], [6.48, 10.614, 32.189]]}, "run_times": ["r²SCAN+rVV10 relaxation of a strained layer in VASP, 2 runs (32 atoms): 1,463 to 4,965 s each on 16 vCPUs (AMD EPYC).", "r²SCAN and HSE06 levels of a strained layer in VASP, 2 runs (32 atoms): 1,118 to 1,882 s each on 16 vCPUs (AMD EPYC).", "r²SCAN levels of a strained layer, without and with spin–orbit coupling, in VASP, 2 runs (32 atoms): 507 to 771 s each on 16 vCPUs (AMD EPYC).", "r²SCAN relaxation of the superlattice in VASP (128 atoms): 3,230 s on 60 vCPUs (AMD EPYC)."]}